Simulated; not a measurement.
{"formula": "Cs3LiTi7O16", "space_group": "P1", "property": "point defect", "of": {"defect": "Nb on Ti's site", "site": ["Ti", "1a", 0.285, 0.3971, 0.3735]}, "method": {"name": "r²SCAN supercell at one k-point, searched from several starting structures in PBEsol, relaxed in VASP, given its energies by single points in our DFT code, corrected for its size, and set against HSE06's band edges", "program": "VASP 6.6.1 for the supercells' structures, with our DFT code for their energies, our DFT code for the band edges and the permittivity, and pydefect 0.10.1 for the correction", "known_error": "Twenty donors' levels were 0.15 eV from measured ones on average, but the seven deeper than 0.1 eV were 0.4 off and the worst 1.4; formation energies were 0.5 eV off for Schottky and Frenkel pairs, nearly all in halides, and a like calculation of neutral oxygen vacancies was 0.8 eV off. All those tests but the oxygen vacancies' had VASP's energies for the supercells, and not our DFT code's. The cells weren't relaxed again in our DFT code, which would usually change the energies only slightly. A capture's relaxation and emission peak are more sensitive to that."}, "notes": ["Where Nb has a partly filled d or f shell, its levels are less sure, since r²SCAN misplaces such a shell.", "The remaining notes are on the crystal's structure and ground state.", "In a wide-gap oxide of Ti, V, Nb, Ta, Mo or W, the gap in r²SCAN is typically 0 to 15% below the measured edge of absorption, by our tests."], "caution": "Some of these results are doubtful; see the notes after them.", "structure": {"cell": {"a": 7.06, "b": 7.089, "c": 8.819, "alpha": 103.73, "beta": 89.93, "gamma": 114.7}, "sites": [["Cs", "1a", 0, 0, 0], ["Cs", "1a", 0.311, 0.6888, 1.0077], ["Cs", "1a", 0.6946, 0.318, 1.0157], ["Li", "1a", 0.0445, 0.6405, 0.3747], ["Ti", "1a", -0.0431, 0.3567, 0.6179], ["Ti", "1a", 0.2035, 0.0981, 0.6194], ["Ti", "1a", 0.285, 0.3971, 0.3735], ["Ti", "1a", 0.449, 0.8498, 0.6183], ["Ti", "1a", 0.5464, 0.145, 0.3906], ["Ti", "1a", 0.7107, 0.6037, 0.6191], ["Ti", "1a", 0.803, 0.8811, 0.3741], ["O", "1a", 0.0545, 0.1639, 0.4429], ["O", "1a", 0.1521, 0.4391, 0.2325], ["O", "1a", 0.0967, 0.272, 0.752], ["O", "1a", 0.2063, 0.5736, 0.5653], ["O", "1a", 0.3134, 0.9241, 0.4522], ["O", "1a", 0.3347, 1.0096, 0.7559], ["O", "1a", 0.3989, 0.2137, 0.2563], ["O", "1a", 0.4502, 0.3349, 0.5756], ["O", "1a", 0.5532, 0.6628, 0.4389], ["O", "1a", 0.6023, 0.7772, 0.7509], ["O", "1a", 0.6567, 0.9834, 0.2566], ["O", "1a", 0.6967, 0.0887, 0.5751], ["O", "1a", 0.7976, 0.4111, 0.4523], ["O", "1a", 0.8911, 0.7357, 0.233], ["O", "1a", 0.8667, 0.5418, 0.7556], ["O", "1a", 0.9388, 0.8413, 0.565]], "relaxed_in": "r²SCAN", "starting_structure": "a guess, made by putting other elements into another crystal's structure, and relaxing or resizing it with learned potentials"}, "values": {"host_band_gap_eV": 4.56, "stable_charges": [1, 0, -1], "transition_levels": [{"charges": "+1/0", "above_valence_band_eV": 3.81, "below_conduction_band_eV": 0.75, "kind": "electron localised at the defect"}, {"charges": "0/-1", "above_valence_band_eV": null, "below_conduction_band_eV": null}], "formation_energy_with_fermi_level_at_valence_band_top_eV": {"+1": -3.54, "0": 0.28, "-1": 4.64}, "formation_energy_with_fermi_level_in_mid_gap_eV": -1.26, "growth_for_these_energies": {"favours_the_defect": "most", "chemical_potentials_from_elements_at_0_K_eV": {"Nb": -0.43, "Ti": -1.89}, "in_equilibrium_with": ["solid Cs₂Ti₄O₉ from the Materials Project", "solid LiNbO₂ from the Materials Project", "solid CsTiNbO₅ (structure by analogy)"]}, "unpaired_electrons": {"+1": 0, "0": 1, "-1": 0}, "capture_of_a_carrier": {"charge_before": 0, "captures": "hole", "zero_phonon_line_eV": 3.81, "relaxation_energy_eV": 0.92, "mean_phonon_energy_meV": 77, "huang_rhys_factor": 12.0, "classical_barrier_to_nonradiative_capture_eV": 2.28, "emission_peak_if_radiative_eV": 2.9, "emission_width_at_300_K_eV": 0.66}}, "ground_state": {"method": "r²SCAN", "program": "our DFT code", "energy_above_hull_meV_per_atom": 0, "magnetic_order": "none"}, "notes_on_the_results": {"notes": ["Charges from +1 to −1 were calculated, in a supercell of 81 atoms whose images lie 10.3 Å apart. There, at one mean-value k-point, away from Γ, VASP relaxed 13 defect structures with PBEsol, and then, with r²SCAN, the best at each charge that the defect held. A relaxation stops, often at its first step in the second functional, once it is predicted to gain under 4 meV more in the first or 8 meV in the second, and that gain is counted. One that runs out of steps may have up to 50 meV left. The size correction (after Kumagai and Oba) uses a static permittivity of 9 to 55 by axis. Of three sites it is on the one that is lowest at a charge of +1, by 0.11 and 0.17 eV in PBEsol. Its other charges were started only there, and on another site its levels may differ. Of the seven sites that Ti has, only three were calculated.", "Aligned by the mean electrostatic potential, HSE06's valence-band top lies 0.68 eV below r²SCAN's, and its conduction-band bottom 0.56 eV above r²SCAN's, whose gap is 3.32 eV with the supercell's settings. Unless it is said below, a deep level stays put while those edges move, so its depth changes by that edge's shift.", "The formation energies and levels are from single points in our DFT code with r²SCAN, at the same k-point, on the structures that VASP relaxed: the perfect cell's and the defect's at charges of +1 and −1, and also as the trapped electron distorts it. The elements' energies are our DFT code's too, as the chemical potentials are. The structures, the spins, the orbitals that decide which states count and the relaxation that follows a capture are VASP's. So are r²SCAN's own gap and band edges above, and the energy by which the perfect crystal traps a carrier, which therefore compares only roughly with the energies here.", "At the level (+1/0) the electron is localised on a single Ti (one with 6 O neighbours). Its energy is taken from the orbital that it fills, in the distorted cell with that orbital empty, since r²SCAN would spread it out, and moves with the conduction-band bottom from r²SCAN to HSE06. The level (0/−1) isn't settled, since if the localised electron comes out too deep, it comes out too near the conduction band. The crossing (+1/−1) doesn't depend on that, and lies 4.09 eV above the valence-band top.", "At a charge of +1, it has 5 O at 1.81 to 2.10 Å, where Ti had 5 O at 1.71 to 2.08 Å. At a charge of −1, it has 5 O at 1.81 to 2.16 Å, where Ti had 5 O at 1.71 to 2.08 Å, and lies 0.3 Å off the site. At a charge of 0 the defect has the localised electron. 75% of its orbital is on one Ti, with 8% on another Ti nearby. The first Ti's 6 bonds to O, of 1.88 to 2.12 Å, lengthen by between 0.02 and 0.15 Å.", "At a charge of 0 the defect can capture a hole from the valence-band top, which frees 3.81 eV. The atoms then move, by 1.6 amu^½ Å in mass-weighted distance, and give 0.92 eV to phonons, so the emission peaks at 2.90 eV. Of that relaxation, 0.33 eV is the correction for the cell's size, mostly for the ions' polarisation beyond it. The motion and its forces are only those within the cell. By the forces that set off that motion, the phonons' mean energy is 77 meV, and so the Huang–Rhys factor is 12. That makes the band 0.62 eV wide at half its height in the cold, and 0.66 eV at 300 K. The two states' parabolas cross 2.3 eV up, which is the classical barrier to capture without light. Any error in HSE06's gap passes into these energies. Stiff modes rule the phonons' mean energy, so the Huang–Rhys factor is a lower bound. This isn't the light of a transition within Nb's own d or f shells, which wasn't calculated. The hole is taken from its band's edge, though by this method it first traps itself in this crystal, by 0.66 eV, which would lower the zero-phonon line by as much. In our tests in GaN, this method's emission peaks were 0.15 to 0.9 eV too low.", "By this method an electron also traps itself in the perfect crystal, by 0.56 eV, so no more than the rest of its depth binds it to the defect.", "These numbers aren't settled, and are only for information. Counted from the valence-band top, the runs put the level (0/−1) at 4.37 eV.", "O₂ is taken as no richer than at 1000 K and 1 bar, and all else is at 0 K. With the Fermi level less than 3.54 eV above the valence-band top its energy is below zero, so it would form until it had pushed the Fermi level back.", "The charge 0 is stable by only 0.28 eV, which is within this method's error, so it may not be stable at all. Each charge's spin was chosen at a k-point that splits degenerate levels, and in PBEsol unless another came close there, so a higher one may be the true one. Only the nearest neighbours are listed, so longer bonds may be left out. In such a compound of Ti, HSE06's gap may be too wide as well as too narrow, and the levels' depths err with it. The edges' error also passes into the formation energies of charged states, and of those with a shallow or localised carrier.", "The remaining notes are on the crystal's structure and ground state.", "The crystal's relaxation moved far from the starting structure."]}, "run_times": {"this_property": ["Our DFT code, r²SCAN single point (27 atoms, 24 k-points): 28 s on 4 vCPUs (Intel Xeon).", "Our DFT code, HSE06 single point with band energies (27 atoms, 18 k-points, bands at 4 k-points): 3.1 min on 16 vCPUs (Intel Xeon).", "Our DFT code, r²SCAN single point with band energies (27 atoms, 48 k-points, bands at 4 k-points): 10 s on 16 vCPUs (AMD EPYC).", "Our DFT code, r²SCAN DFPT Γ-point phonons, permittivity and Born charges with their ground state (27 atoms, 24 k-points, further k-points of its own for the field's response): 76 s on 16 vCPUs (AMD EPYC).", "pydefect, finite-size charge corrections, 21 runs: 3 to 5 s each on 4 vCPUs, summing to 78 s.", "Our DFT code, r²SCAN single point, 4 runs (81 atoms, 1 k-point): from 18 s to 27 s (both of those: charged cell) on 4 vCPUs (Intel Xeon), summing to 88 s.", "Our DFT code, r²SCAN single point with band energies (27 atoms, 48 k-points, bands at 13 k-points): 56 s on 4 vCPUs (Intel Xeon).", "Its runs, timed or not, include those on the perfect crystal, and any on an element, but not those behind its hull of competing phases."]}}